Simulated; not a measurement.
{"formula": "BaSi7N10", "space_group": "Pc", "property": "point defect", "of": {"defect": "Mn on Si's site", "site": ["Si", "2a", 0.4202, 0.0269, 0.3442]}, "method": {"name": "r²SCAN supercell at one k-point, searched from several starting structures in PBEsol, relaxed in VASP, given its energies by single points in our DFT code, corrected for its size, and set against HSE06's band edges", "program": "VASP 6.6.1 for the supercells' structures, with our DFT code for their energies, our DFT code for the band edges and the permittivity, and pydefect 0.10.1 for the correction", "known_error": "Twenty-nine levels of Ti to Cu, nearly all in tetrahedral semiconductors, were 0.2 eV from measured ones on average, but both in gaps of over 3.5 eV were 0.8 too high; formation energies were 0.5 eV off for Schottky and Frenkel pairs, nearly all in halides, and a like calculation of neutral oxygen vacancies was 0.8 eV off. All those tests but the oxygen vacancies' had VASP's energies for the supercells, and not our DFT code's. The cells weren't relaxed again in our DFT code, which would usually change the energies only slightly. A capture's relaxation and emission peak are more sensitive to that."}, "notes": ["The remaining notes are on the crystal's structure and ground state.", "The gap in r²SCAN is typically 20 to 30% too narrow, by our tests."], "caution": "Some of these results are doubtful; see the notes after them.", "structure": {"cell": {"a": 6.873, "b": 6.718, "c": 9.626, "beta": 106.22}, "sites": [["Ba", "2a", 0.0003, 0.0947, 0.0009], ["Si", "2a", 0.1103, 0.3759, 0.3648], ["Si", "2a", 0.2932, 0.3655, 0.6798], ["Si", "2a", 0.4202, 0.0269, 0.3442], ["Si", "2a", 0.476, 0.3713, 0.9851], ["Si", "2a", 0.603, 0.0276, 0.6563], ["Si", "2a", 0.6635, 0.3814, 0.2888], ["Si", "2a", 0.8508, 0.3939, 0.5996], ["N", "2a", 0.0718, 0.3885, 0.5407], ["N", "2a", 0.2154, 0.159, 0.3417], ["N", "2a", 0.2559, 0.4156, 0.8487], ["N", "2a", 0.3913, 0.1324, 0.6963], ["N", "2a", 0.4616, 0.4629, 0.1487], ["N", "2a", 0.5137, 0.1171, 0.0003], ["N", "2a", 0.6379, 0.1307, 0.307], ["N", "2a", 0.6744, 0.4996, 0.9486], ["N", "2a", 0.8009, 0.1678, 0.6546], ["N", "2a", 0.881, 0.4223, 0.2352]], "relaxed_in": "r²SCAN", "starting_structure": "a calculated one from the Materials Project"}, "values": {"host_band_gap_eV": 5.27, "stable_charges": [1, 0, -1, -2], "further_charges_may_be_stable": true, "transition_levels": [{"charges": "+1/0", "above_valence_band_eV": 1.64, "below_conduction_band_eV": 3.63}, {"charges": "0/-1", "above_valence_band_eV": 2.44, "below_conduction_band_eV": 2.83}, {"charges": "-1/-2", "above_valence_band_eV": 3.15, "below_conduction_band_eV": 2.12}], "formation_energy_with_fermi_level_at_valence_band_top_eV": {"+3": 0.86, "+2": 0.85, "+1": 0.42, "0": 2.06, "-1": 4.5, "-2": 7.65, "-3": 12.98}, "formation_energy_with_fermi_level_in_mid_gap_eV": 1.86, "growth_for_these_energies": {"favours_the_defect": "most", "chemical_potentials_from_elements_at_0_K_eV": {"Mn": -0.41, "Si": -1.71}, "in_equilibrium_with": ["N₂ gas at 1000 K and 1 bar", "solid Ba₂Si₅N₈ from the Materials Project", "solid MnSiN₂ from our own calculations"]}, "unpaired_electrons": {"+1": 2, "0": 3, "-1": 4, "-2": 5}, "capture_of_a_carrier": {"charge_before": 0, "captures": "electron", "zero_phonon_line_eV": 2.83, "relaxation_energy_eV": 1.04, "mean_phonon_energy_meV": 82, "huang_rhys_factor": 12.6, "classical_barrier_to_nonradiative_capture_eV": 0.77, "emission_peak_if_radiative_eV": 1.79, "emission_width_at_300_K_eV": 0.72}}, "ground_state": {"method": "r²SCAN", "program": "our DFT code", "energy_above_hull_meV_per_atom": 0, "magnetic_order": "none"}, "notes_on_the_results": {"notes": ["Charges from +3 to −3 were calculated, in a supercell of 72 atoms whose images lie 9.6 Å apart. There, at one mean-value k-point, away from Γ, VASP relaxed 43 defect structures with PBEsol, and then, with r²SCAN, the best at each charge that the defect held. A relaxation stops, often at its first step in the second functional, once it is predicted to gain under 4 meV more in the first or 8 meV in the second, and that gain is counted. One that runs out of steps may have up to 50 meV left. The size correction (after Kumagai and Oba) uses a static permittivity of 10.6 to 13.8 by axis. Of three sites it is on the one that is lowest at a charge of +3, by 0.41 and 0.85 eV in PBEsol. Its other charges were started only there, and on another site its levels may differ. Of the seven sites that Si has, only three were calculated.", "Aligned by the mean electrostatic potential, HSE06's valence-band top lies 0.64 eV below r²SCAN's, and its conduction-band bottom 0.17 eV above r²SCAN's, whose gap is 4.46 eV with the supercell's settings. Unless it is said below, a deep level stays put while those edges move, so its depth changes by that edge's shift.", "The formation energies and levels are from single points in our DFT code with r²SCAN, at the same k-point, on the structures that VASP relaxed: the perfect cell's and the defect's at charges of +3, +2, +1, 0, −1, −2 and −3. The elements' energies are our DFT code's too, as the chemical potentials are. The structures, the spins, the orbitals that decide which states count and the relaxation that follows a capture are VASP's. So are r²SCAN's own gap and band edges above, and the energy by which the perfect crystal traps a carrier, which therefore compares only roughly with the energies here.", "At a charge of +1, with two unpaired electrons and 92% of the atoms' spin on one Mn, it has 4 N at 1.67 to 1.86 Å, where Si had 4 N at 1.66 to 1.78 Å. At a charge of 0, with three unpaired electrons and 93% of the atoms' spin on one Mn, it has 4 N at 1.74 to 1.92 Å, where Si had 4 N at 1.66 to 1.78 Å. At a charge of −1, with four unpaired electrons and 94% of the atoms' spin on one Mn, it has 4 N at 1.83 to 2.06 Å, where Si had 4 N at 1.66 to 1.78 Å. At a charge of −2, with five unpaired electrons and 94% of the atoms' spin on one Mn, it has 4 N at 1.92 to 2.10 Å, where Si had 4 N at 1.66 to 1.78 Å.", "At a charge of 0 the defect can capture an electron from the conduction-band bottom, which frees 2.83 eV. The atoms then move, by 3.4 amu^½ Å in mass-weighted distance, and give 1.04 eV to phonons, so the emission peaks at 1.79 eV. Of that relaxation, 0.31 eV is the correction for the cell's size, mostly for the ions' polarisation beyond it. The motion and its forces are only those within the cell. By the forces that set off that motion, the phonons' mean energy is 82 meV, and so the Huang–Rhys factor is 13. That makes the band 0.69 eV wide at half its height in the cold, and 0.72 eV at 300 K. The two states' parabolas cross 0.77 eV up, which is the classical barrier to capture without light. Any error in HSE06's gap passes into these energies. Stiff modes rule the phonons' mean energy, so the Huang–Rhys factor is a lower bound. This isn't the light of a transition within Mn's own d or f shells, which wasn't calculated. The electron is taken from its band's edge, though by this method it first traps itself in this crystal, by perhaps 0.46 eV, which would lower the zero-phonon line by as much. In our tests in GaN, this method's emission peaks were 0.15 to 0.9 eV too low.", "Where Mn has a partly filled d or f shell, its levels are less sure, since r²SCAN misplaces such a shell. At a charge of +3 a state with two unpaired electrons lay lowest in PBEsol, but had some of its charge in a band. So the one that was kept, with no unpaired electrons, may be an excited state, and that charge more stable than it seems.", "N₂ is taken as no richer than at 1000 K and 1 bar, and all else is at 0 K. With the Fermi level less than 1.45 eV below the conduction-band bottom its energy is below zero, so it would form until it had pushed the Fermi level back.", "At a charge of +2, where it isn't stable, the last carriers may be the band's own, which only so small a cell holds near the defect. The size correction reaches 1.6 eV, so the energy at a charge of −3 is less sure. Only the nearest neighbours are listed, so longer bonds may be left out. HSE06 often makes so wide a gap too narrow, by a few tenths of an eV or, in the widest, by over 2 eV, so levels may lie further from one edge or both than is given, and one just inside the true gap may be missed. The edges' error also passes into the formation energies of charged states, and of those with a shallow or localised carrier."]}, "run_times": {"this_property": ["Our DFT code, r²SCAN single point, 9 runs: from 26 s (36 atoms, 24 k-points) to 1.7 min (72 atoms, 1 k-point, spin-polarised, charged cell) on 4 vCPUs, summing to 11 min.", "Our DFT code, HSE06 single point with band energies (36 atoms, 12 k-points, bands at 1 k-point): 98 s on 16 vCPUs (AMD EPYC).", "Our DFT code, r²SCAN single point with band energies (36 atoms, 48 k-points, bands at 4 k-points): 15 s on 16 vCPUs (AMD EPYC).", "Our DFT code, r²SCAN DFPT Γ-point phonons, permittivity and Born charges with their ground state (36 atoms, 24 k-points, further k-points of its own for the field's response): 1.8 min on 16 vCPUs (AMD EPYC).", "pydefect, finite-size charge corrections, 47 runs: 2 to 4 s each on 4 vCPUs (AMD EPYC), summing to 2.2 min.", "Its runs, timed or not, include those on the perfect crystal, and any on an element, but not those behind its hull of competing phases."]}}